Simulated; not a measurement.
{"formula": "CsKPdH2", "space_group": "I4mm", "property": "Bader charges", "method": {"name": "r²SCAN, with Bader's analysis of the density", "program": "our DFT code", "known_error": "In our tests on over 100 crystals, our DFT code's and VASP's mean charges of an element differed by 0.01 e in the median, and by about 0.3 e at most, in perchlorates, where our DFT code's match a calculation with all the electrons."}, "notes": ["A Bader charge is not an oxidation state: in a salt it's usually smaller, and in an alloy it also counts how the atoms share the space.", "Our own script averages the atoms' charges, and gives any maximum of the density on a bond between two like atoms of a non-metal or metalloid to those atoms.", "The remaining notes are on the crystal's structure and ground state.", "The gap in r²SCAN is typically 20 to 30% too narrow, by our tests."], "values": {"mean_charges_e": {"Cs": 0.73, "K": 0.79, "Pd": -0.53, "H": -0.49}, "mean_basin_volumes_Å3": {"Cs": 38.9, "K": 24.1, "Pd": 32.1, "H": 13.5}}, "structure": {"cell": {"a": 4.3, "c": 13.319}, "sites": [["Cs", "2a", 0, 0, 0], ["K", "2a", 0, 0, 0.2632], ["Pd", "2a", 0, 0, 0.6476], ["H", "2a", 0, 0, 0.5196], ["H", "2a", 0, 0, 0.7731]], "relaxed_in": "r²SCAN", "starting_structure": "a calculated one from the Open Quantum Materials Database"}, "ground_state": {"method": "r²SCAN", "program": "our DFT code", "energy_above_hull_meV_per_atom": 28, "magnetic_order": "none"}, "run_times": {"this_property": ["Our DFT code, r²SCAN single point with Bader charges (5 atoms, 288 k-points): 9 s on 4 vCPUs (Intel Xeon)."]}}